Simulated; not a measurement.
{"formula": "ScCrMn", "space_group": "I2_12_12_1", "property": "magnetic moments under pressure", "method": {"name": "r²SCAN, from cells of slightly less and more volume with the shape and atoms relaxed, at 0 K", "program": "dft", "known_error": "In our tests of r²SCAN on three strongly magnetic metals, the net moment's fall with pressure was within 12% of the measured one in two of them, but three times too small in YFe₂, and in 29 crystals whose d ln m/d ln V was 1 or more, another meta-GGA found no magnetic order in half, and typically differed by a factor of two in the rest."}, "notes": ["r²SCAN can give V, Cr or Mn moments that are too large, or that the real metal lacks, and may then make it far too soft. In one test, on ten metals in which a third or more of the atoms were of those elements and had at least 1 μB, three bulk moduli were 24 to 43% below the measured ones, and the rest within 18%.", "The remaining notes are on the crystal's structure and ground state.", "r²SCAN puts the magnetic metals Cr, Fe and Co too low in energy beside many of their compounds, so one that has been made can seem unstable, most of all where that element is among its competing phases.", "r²SCAN can give a metal moments that are too large, or that the real one lacks, and can choose the wrong order.", "r²SCAN's large moments on Cr or Mn made several metals' volumes over 5% too large in our tests."], "caution": "The crystal's structure or ground state is in some doubt; see the notes after the results.", "structure": {"cell": {"a": 5.162, "b": 5.402, "c": 7.743}, "sites": [["Sc", "4c", 0, 0.25, 0.1264], ["Cr", "4a", 0.4771, 0, 0.25], ["Mn", "4b", 0.25, 0.7864, 0]], "relaxed_in": "r²SCAN", "starting_structure": "a calculated one from the Alexandria database"}, "values": {"log_moment_slope_with_log_volume": 0.92, "hydrostatic_bulk_modulus_GPa": 60.1}, "ground_state": {"method": "r²SCAN", "program": "dft", "energy_above_hull_meV_per_atom": 51, "magnetic_order": "antiferromagnetic"}, "notes_on_the_results": {"notes": ["With 2% less and more volume (steps of 0.02 in ln V), and the shape and atoms relaxed, in the same magnetic order, the pressure changes by +1.21 and −1.19 GPa, which is a bulk modulus of 60.1 GPa. Each 1% of volume changes a by 0.28%, b by 0.44% and c by 0.28%.", "The integral of the spin density's size, which is 2.72 μB per atom, changes by −1.92% when squeezed and by +1.76% when stretched, so d ln m/d ln V is 0.92.", "The remaining notes are on the crystal's structure and ground state.", "The crystal's relaxation began in space group Imma with 6 atoms in the primitive cell, and didn't keep that symmetry.", "Another structure of this formula, one from the Materials Project in space group Amm2, lies 7 meV per atom below the crystal."]}, "run_times": {"this_property": ["r²SCAN relaxation in a fixed cell, 8 runs (12 atoms, 420 k-points, spin-polarised): from 39 s (1 step) to 2.0 min (2 steps) on 16 vCPUs, summing to 9.5 min."]}}